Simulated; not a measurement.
{"formula": "Ti2GeO6", "space_group": "Ibam", "property": "band gap", "method": {"name": "HSE06, without phonons or spin–orbit coupling, but for the values that name the coupling", "program": "dft", "known_error": "In our tests on 35 oxides of early transition metals to which it gave over 4 eV, HSE06's gap was always wider than the measured one, mostly an edge of absorption, by 1.0 eV on average."}, "notes": ["Coordinates of k are in the reciprocal axes of the conventional cell."], "structure": {"cell": {"a": 5.346, "b": 11.778, "c": 9.852}, "sites": [["Ti", "8j", 0.2305, 0.335, 0], ["Ge", "4a", 0, 0, 0.25], ["O", "8j", 0.0996, 0.7023, 0], ["O", "16k", 0.1903, 0.0852, 0.3502]], "relaxed_in": "r²SCAN", "starting_structure": "a calculated one from the Alexandria database"}, "values": {"band_gap_eV": 5.67, "gap_type": "direct", "valence_top_at": "zone-boundary point k = (0, 1, 0)", "conduction_bottom_at": "zone-boundary point k = (0, 1, 0)", "least_direct_gap_eV": 5.67, "band_gap_with_spin_orbit_eV": 5.67}, "ground_state": {"method": "r²SCAN", "program": "dft", "energy_above_hull_meV_per_atom": 119, "band_gap_eV": 4.43, "magnetic_order": "none"}, "notes_on_the_results": {"notes": ["The valence bands are as high at a point near k = (0.29, 1, 0), to within 0.01 eV.", "Spin–orbit coupling doesn't change the gap in r²SCAN on this structure, and so is taken not to change HSE06's.", "The remaining notes are on the crystal's structure and ground state.", "The crystal's relaxation began in space group C2/c with 18 atoms in the primitive cell, and ended within 0.03 Å of the higher symmetry of space group Ibam."]}, "run_times": {"this_property": ["HSE06 single point with band energies (18 atoms, 18 k-points, bands at 2 k-points): 35 s on 16 vCPUs (AMD EPYC).", "r²SCAN+SOC single point with band energies (18 atoms, 36 k-points, with a search for the band edges): 4.3 min on 16 vCPUs (AMD EPYC).", "Together these used 78 vCPU-minutes.", "Of these, the runs added for a study of the band edges with spin–orbit coupling used 69 vCPU-minutes."]}}